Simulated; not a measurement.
{"material": "amorphous Ge₃₄Te₃₉Se₂₇", "family": "selector and phase-change alloys", "design": {"base": "Ge", "second": "Te", "second_percent": 39, "third": "Se", "third_percent": 27, "fourth": null, "fourth_percent": 0}, "nominal_atomic_percent": {"Ge": 34.0, "Se": 27.0, "Te": 39.0}, "method": "One cell of this glass, which learned potentials quenched from the melt and DFT then relaxed. One cell's values scatter about the glass's. The melts were cooled under a load, which was chosen to bring six trial glasses near their measured densities. So fast a quench leaves more disorder than a real glass has, and the composition may really crystallise or unmix. VASP then calculated the cells in r²SCAN+rVV10 at one k-point, without spin. A cell counts as relaxed if no force is over 0.15 eV/Å. A learned potential proposes how the ions follow a strain or a field, and directions in which it slides are pinned. That can leave one cell's modulus a fifth too high. The moduli are Voigt's averages, an upper bound. Neighbours are counted within 0.4 Å of the sum of their covalent radii but not across four-membered rings, and their means are over the atoms. The mean bond length averages each kind of bond's median. The formation energy is from the elements' crystals and molecules, whose runs had their own cutoff and k-meshes, with no correction. The electrons' responses are plain r²SCAN's. The spectrum is of independent electrons on a finer mesh, with the empty bands raised by HSE06's shift. Tauc's line is fitted where α is 100,000 to 400,000 per cm. The index is at 1550 nm, from that spectrum alone. The index leaves out the defects' absorption, below the Tauc gap or under 0.25 eV in r²SCAN. A nearly gapless cell's index can be a fifth from the others'.", "check_against_measurements": {"summary": "Against measurements on chalcogenide films and glasses, this method's mean error, and its root-mean-square error in a change, were: density 3% low and 4% (32 cases, and 1 with no value); Young's modulus 14% low and 20% (32 cases); index 7% high and 11% (18 cases); dielectric constant κ 4% high and 24% (8 cases, and 2 with no value); Tauc gap 22% low and 29% (27 cases). Over amorphous materials of all sorts, they were 1% high and 2% for 50 bond lengths, and 1% high and 13% for 53 coordination numbers. Between like materials the Tauc gap did no better than predicting no change. There were too few cases to judge dielectric constant κ. No formation energy or thermal conductivity was compared.", "properties": {"density": {"bar": "met", "least_change_taken_as_resolved": "10%"}, "Young's modulus": {"bar": "missed, with an error in a change of 20%, against a bar of 13% and 44% for predicting no change", "least_change_taken_as_resolved": "22%"}, "refractive index": {"bar": "missed, with an error in a change of 11%, against a bar of 3.5% and 22% for predicting no change", "least_change_taken_as_resolved": "13%"}, "mean bond length": {"bar": "missed, with an error in a change of 2.7% among films, against a bar of 2% and 22% for predicting no change", "least_change_taken_as_resolved": "4%"}, "mean coordination number": {"bar": "missed, with an error in a change of 13% (15% among films), against a bar of 10% and 69% for predicting no change", "least_change_taken_as_resolved": "17%"}}, "failed": {"Tauc gap, between like materials": "an error in a change of 29%, against a bar of 9% and 24% for predicting no change"}}, "atoms_in_the_cell": {"Ge": 34, "Se": 27, "Te": 39}, "density_g_per_cm3": 5.053, "youngs_modulus_gpa": 24.689, "mean_coordination": 2.7, "mean_bond_length_angstrom": 2.563, "formation_energy_ev_per_atom": -0.06, "bulk_modulus_gpa": 17.92, "shear_modulus_gpa": 9.717, "failures": [], "structure_from_the_learned_potential": {"cubic_cell_side_angstrom": 14.608, "positions_angstrom": {"Ge": [[8.226, 11.357, 5.992], [0.616, 3.614, 13.386], [8.832, 3.188, 9.029], [6.36, 9.949, 4.799], [7.956, 3.856, 0.026], [2.207, 11.599, 13.388], [7.535, 0.413, 14.054], [4.48, 2.576, 14.072], [4.437, 7.823, 6.713], [14.487, 2.508, 4.963], [1.321, 3.95, 7.733], [10.614, 12.504, 8.727], [0.729, 8.523, 1.629], [14.361, 11.884, 8.35], [11.73, 9.406, 2.276], [5.234, 9.62, 12.828], [12.431, 4.665, 9.682], [1.402, 0.19, 0.519], [12.145, 11.346, 5.494], [3.332, 12.32, 2.179], [3.519, 6.565, 3.178], [5.889, 1.491, 8.222], [11.143, 11.45, 13.528], [12.826, 3.582, 1.674], [2.267, 0.485, 7.695], [7.85, 11.918, 13.556], [6.058, 8.426, 10.103], [9.151, 14.581, 6.392], [14.435, 9.309, 13.998], [8.784, 6.723, 2.314], [3.156, 2.876, 10.552], [9.461, 6.657, 9.598], [6.557, 6.55, 3.454], [10.539, 3.688, 2.917]], "Se": [[6.39, 10.44, 0.111], [8.974, 13.066, 4.492], [9.246, 10.669, 12.179], [11.91, 13.342, 6.856], [14.511, 4.215, 3.287], [8.272, 12.59, 8.152], [4.312, 7.188, 9.023], [8.198, 8.665, 9.085], [2.937, 9.329, 13.413], [10.941, 2.657, 9.871], [4.176, 1.323, 12.041], [6.015, 7.452, 12.252], [2.005, 6.476, 1.366], [5.744, 4.573, 13.964], [8.377, 2.87, 2.199], [1.148, 13.297, 6.755], [13.652, 3.388, 6.988], [1.219, 1.85, 9.459], [5.105, 8.312, 2.722], [5.057, 4.72, 3.228], [7.807, 5.051, 10.145], [8.696, 2.245, 13.071], [7.688, 1.227, 9.696], [5.52, 10.683, 10.708], [3.746, 13.005, 14.486], [10.364, 5.867, 3.871], [6.729, 13.616, 12.306]], "Te": [[2.468, 2.341, 5.727], [11.294, 6.532, 11.426], [10.316, 9.645, 6.253], [2.146, 10.156, 3.115], [4.429, 14.065, 8.794], [14.479, 10.317, 6.105], [9.299, 6.057, 14.435], [0.386, 7.017, 8.691], [9.09, 13.386, 0.699], [11.525, 10.136, 9.189], [2.079, 4.962, 11.685], [13.038, 0.579, 3.952], [4.413, 10.4, 6.592], [5.021, 13.41, 5.616], [6.679, 1.344, 5.721], [2.234, 2.907, 0.798], [5.655, 1.032, 1.162], [13.41, 7.707, 3.249], [2.05, 12.645, 11.015], [13.237, 1.099, 0.742], [11.832, 8.869, 14.317], [2.37, 6.673, 5.54], [12.246, 11.871, 2.918], [10.944, 5.73, 7.605], [11.435, 13.99, 10.716], [9.118, 9.29, 2.568], [13.921, 1.536, 12.559], [8.435, 3.681, 6.447], [14.457, 8.519, 11.144], [5.818, 12.445, 3.129], [6.946, 7.206, 5.971], [13.081, 7.747, 6.952], [4.705, 3.762, 8.643], [12.789, 11.563, 11.356], [10.799, 2.146, 5.057], [1.729, 10.216, 9.709], [14.557, 11.902, 0.014], [13.437, 5.256, 14.332], [1.936, 14.287, 3.093]]}}, "structure_relaxed_by_dft": {"cubic_cell_side_angstrom": 14.656, "positions_angstrom": {"Ge": [[8.276, 11.246, 6.056], [0.781, 3.949, 13.22], [8.777, 3.157, 9.034], [6.411, 9.879, 4.807], [7.986, 3.833, 0.073], [2.229, 11.614, 13.369], [7.593, 0.405, 14.066], [4.525, 2.608, 14.0], [4.436, 7.895, 6.791], [14.534, 2.537, 4.914], [1.372, 4.1, 7.603], [10.628, 12.43, 8.686], [0.664, 8.581, 1.964], [14.437, 11.944, 8.439], [11.673, 9.383, 2.402], [5.283, 9.694, 12.879], [12.297, 4.689, 9.951], [1.373, 0.429, 0.384], [12.317, 11.285, 5.566], [3.308, 12.443, 2.06], [3.444, 6.565, 3.278], [5.866, 1.486, 8.08], [11.184, 11.404, 13.584], [12.901, 3.941, 1.467], [2.128, 0.636, 7.631], [7.93, 11.922, 13.575], [6.077, 8.487, 10.134], [9.136, 14.542, 6.34], [14.481, 9.264, 14.364], [8.776, 6.672, 2.434], [3.303, 2.917, 10.448], [9.366, 6.624, 9.632], [6.512, 6.508, 3.493], [10.678, 3.652, 2.861]], "Se": [[6.4, 10.535, 0.127], [8.92, 12.943, 4.491], [9.3, 10.556, 12.272], [11.878, 13.324, 6.8], [14.609, 4.203, 3.222], [8.266, 12.555, 8.178], [4.284, 7.281, 9.105], [8.216, 8.703, 9.132], [2.992, 9.348, 13.428], [10.853, 2.616, 9.948], [4.267, 1.339, 11.957], [6.086, 7.528, 12.302], [1.888, 6.564, 1.501], [5.819, 4.6, 14.008], [8.409, 2.911, 2.252], [0.982, 13.493, 6.757], [13.711, 3.447, 6.931], [1.229, 2.08, 9.448], [5.049, 8.281, 2.761], [4.964, 4.7, 3.297], [7.692, 5.015, 10.111], [8.737, 2.263, 13.109], [7.617, 1.18, 9.628], [5.559, 10.754, 10.758], [3.764, 13.053, 14.413], [10.368, 5.807, 3.953], [6.852, 13.633, 12.301]], "Te": [[2.47, 2.274, 5.551], [11.089, 6.666, 11.508], [10.461, 9.576, 6.348], [2.232, 10.283, 3.202], [4.286, 14.206, 8.673], [14.63, 10.318, 6.265], [9.295, 6.078, 14.582], [0.416, 6.469, 9.213], [9.213, 13.427, 0.63], [11.576, 10.061, 9.14], [2.546, 5.095, 11.634], [13.091, 0.587, 3.921], [4.488, 10.48, 6.614], [4.942, 13.466, 5.54], [6.666, 1.262, 5.596], [2.27, 3.092, 0.644], [5.65, 1.025, 1.057], [13.336, 7.689, 3.456], [2.141, 12.667, 11.017], [13.335, 1.331, 0.71], [11.875, 8.876, 14.483], [2.323, 6.747, 5.644], [12.331, 11.825, 2.99], [10.989, 5.719, 7.699], [11.441, 13.86, 10.719], [9.082, 9.263, 2.771], [13.908, 1.948, 12.564], [8.425, 3.663, 6.489], [0.108, 7.984, 11.944], [5.767, 12.471, 3.075], [6.935, 7.207, 6.031], [13.272, 7.539, 7.447], [4.721, 3.787, 8.424], [12.849, 11.539, 11.43], [10.832, 2.057, 5.024], [1.689, 10.353, 9.621], [0.004, 11.865, 0.022], [13.768, 5.889, 13.804], [1.928, 14.446, 2.945]]}}, "run_times": ["melt and quench on a learned NEP in LAMMPS, and an anneal on PET-MAD-S 1.6, 6 runs (100 atoms): 1,105 to 1,145 s each on 4 vCPUs (AMD EPYC).", "r²SCAN+rVV10 relaxation in VASP, 6 runs (100 atoms): 768 to 1,789 s each on 16 vCPUs (AMD EPYC).", "r²SCAN response to a field in VASP, 3 runs (100 atoms): 3,252 to 7,181 s each on 16 vCPUs (AMD EPYC).", "r²SCAN+rVV10 force constants in VASP, 3 runs (100 atoms): 691 to 853 s each on 16 vCPUs (AMD EPYC).", "r²SCAN+rVV10 elastic constants in VASP, 6 runs (100 atoms): 1,139 to 1,804 s each on 16 vCPUs (AMD EPYC).", "HSE06 levels in VASP, 4 runs (100 atoms): 159 to 401 s each on 16 vCPUs (AMD EPYC).", "r²SCAN optical spectrum in VASP, 4 runs (100 atoms): 751 to 895 s each on 16 vCPUs (AMD EPYC).", "r²SCAN response to a field in VASP, with no result: 8,760 s on 16 vCPUs (AMD EPYC)."]}